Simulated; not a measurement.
{"formula": "FeNi2Ir", "space_group": "P4/mmm", "property": "orbital make-up of the electronic states", "method": {"name": "r²SCAN, with Löwdin's projections of the states", "program": "our DFT code", "known_error": "In our tests on 61 crystals, our DFT code and VASP agreed within 0.05 eV on a centre and 1 point on a share nine times in ten, but another choice of orbitals often changes a share by 10 to 60% of itself, and typically moves a centre by 0.1 eV, or by 0.3 for an early metal's d and 0.7 for a metal's p."}, "notes": ["Our DFT code projects the states on free atoms' orbitals, made orthogonal by Löwdin's method, and our own script averages over energy, so counts and shares are approximate.", "A shell's centre is the mean energy of the middle 80% of its filled states, over all its element's atoms, and its marks are the means around their 10% and 90% points. Its count includes its share of the bonds, so a formally empty shell has one too.", "Energies are from the Fermi level, and states are counted down to −12 eV. A shell may have gaps between its marks, so its centre is a mean and needn't be a level. Weight in a distant band can pull a mark far out, and the centre too.", "Densities of states are of both spins, and are converged to about 5%, except beside narrow peaks and in dips. Those at the Fermi level are averaged over about 0.1 eV, so beside a steep edge they take in its tail.", "The rest of the states lies in shells that aren't named, such as most elements' outer s, or in no orbital, as between the atoms. Most metals' empty p shells aren't projected on, so their neighbours' counts and shares take in part of that weight.", "These states are calculated without spin–orbit coupling, which would split Ir 5d.", "The remaining notes are on the crystal's structure and ground state.", "r²SCAN puts the magnetic metals Cr, Fe and Co too low in energy beside many of their compounds, so one that has been made can seem unstable, most of all where that element is among its competing phases.", "r²SCAN can give a metal moments that are too large, or that the real one lacks, and can choose the wrong order."], "values": {"filled_shells": {"Fe 3d": {"electrons_per_atom": 6.5, "centre_eV": -3.59, "lower_mark_eV": -5.6, "upper_mark_eV": -1.1}, "Ni 3d": {"electrons_per_atom": 8.7, "centre_eV": -2.29, "lower_mark_eV": -4.4, "upper_mark_eV": -0.8}, "Ir 5d": {"electrons_per_atom": 8.2, "centre_eV": -3.22, "lower_mark_eV": -5.6, "upper_mark_eV": -0.7}}, "states_at_the_fermi_level_per_eV_per_atom": 0.53, "mean_states_per_eV_per_atom_in_ranges_from_the_fermi_level": {"−1.5 to 0 eV": 1.49, "−0.3 to 0 eV": 0.7, "0 to 0.3 eV": 0.54, "0 to 1.5 eV": 0.82}, "shares_at_the_fermi_level_percent": {"Ni 3d": 41, "Ir 5d": 30, "Fe 3d": 13, "the rest": 16}, "states_at_the_fermi_level_per_eV_per_atom_of_its_element": {"Fe 3d": 0.27, "Ni 3d": 0.43, "Ir 5d": 0.65}}, "structure": {"cell": {"a": 3.606, "c": 3.689}, "sites": [["Fe", "1a", 0, 0, 0], ["Ni", "2e", 0, 0.5, 0.5], ["Ir", "1c", 0.5, 0.5, 0]], "relaxed_in": "r²SCAN", "starting_structure": "a calculated one from the Alexandria database"}, "ground_state": {"method": "r²SCAN", "program": "our DFT code", "energy_above_hull_meV_per_atom": 9, "magnetic_order": "ferromagnetic"}, "notes_on_the_results": {"notes": ["Within 1.5 eV of the Fermi level the density of states, per eV and atom and averaged over about 0.1 eV, is highest (2.38) at the lower end of that range. Within 1.5 eV of the Fermi level it is lowest (0.52) at +0.30 eV."]}, "run_times": {"this_property": ["Our DFT code, r²SCAN single point with density of states (4 atoms, 10×10×10 k-mesh, 18×18×18 k-mesh for the density of states, spin-polarised): 59 s on 4 vCPUs (AMD EPYC)."]}}